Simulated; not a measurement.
{"formula": "RhSbP", "space_group": "P2_1/c", "property": "point defect", "of": {"defect": "Si on P's site"}, "method": {"name": "HSE06 supercell at one k-point, with the atoms held where r²SCAN left them after a search in PBEsol, and corrected for its size", "program": "VASP 6.6.1, with our DFT code for the band gap and the permittivities, and pydefect 0.10.1 for the correction"}, "notes": ["Charges from +1 to −1 were calculated, in a supercell of 72 atoms whose images lie 11.5 Å apart. There, at one mean-value k-point, away from Γ, VASP relaxed eight defect structures with PBEsol, and then, with r²SCAN, the best at each charge that the defect held. A relaxation stops, often at its first step in the second functional, once it is predicted to gain under 4 meV more in the first or 8 meV in the second, and that gain is counted. One that runs out of steps may have up to 50 meV left. The size correction (after Kumagai and Oba) uses a static permittivity of 30 to 32 by axis.", "This method can miss carriers that trap themselves on low-spin Co in its oxides, so it may miss one on Rh here, and a shallow level may in truth be deep.", "Only the nearest neighbours are listed, so longer bonds may be left out.", "A shallow level's depth isn't the hybrid's own, since the model takes its mass and permittivity from the study in r²SCAN."], "caution": "Some of these results are doubtful; see the notes after them.", "values": {"host_band_gap_eV": 0.73, "stable_charges": [0, -1], "transition_levels": [{"charges": "0/-1", "above_valence_band_eV": 0.0, "below_conduction_band_eV": 0.73, "kind": "shallow acceptor"}]}, "structure": {"cell": {"a": 6.239, "b": 6.199, "c": 6.256, "beta": 113.52}, "sites": [["Rh", "4e", 0.2058, 0.0158, 0.2032], ["Sb", "4e", 0.3421, 0.6237, 0.1402], ["P", "4e", 0.1488, 0.1364, 0.8273]], "relaxed_in": "r²SCAN", "starting_structure": "a calculated one from the Alexandria database"}, "ground_state": {"method": "r²SCAN", "program": "our DFT code", "energy_above_hull_meV_per_atom": 0, "magnetic_order": "none"}, "notes_on_the_results": {"notes": ["VASP then ran HSE06 on two of the defect's structures and on the perfect cell, with the atoms held. Those are the states that were stable in r²SCAN or might become so, and the hybrid hasn't tested any other charge. The valence-band top is the perfect cell's highest level, moved by r²SCAN's step from its k-point to the true top, and the gap of 0.7 eV is HSE06's by our DFT code. These values leave out spin–orbit coupling, which narrows the ground state's gap by 0.04 eV.", "As the Fermi level rises through the gap, the defect's charge goes from 0 to −1. (0/−1) is shallow: no deeper state of its hole was found, and a hydrogen-like model with a calculated band mass of 0.33 free-electron masses binds it by under 0.01 eV. No positive state was found to be stable in the gap.", "Counting from the valence-band top, the study from r²SCAN's energies, in the same gap, has (0/−1) shallow, under 0.01 eV from the valence-band top by a hydrogen-like model.", "At a charge of −1, it has 3 Rh at 2.38 to 2.41 Å and 1 Sb at 2.59 Å, where P had 3 Rh at 2.35 Å and 1 Sb at 2.56 Å.", "In HSE06 some of the charge is in a band at a charge of 0, so that state is left out.", "These further numbers aren't settled. A state at a charge of 0 isn't counted, since some of the charge is in a band. If it is counted, then by HSE06's own states, at 0 and −1, (0/−1) lies 0.13 eV above the valence-band top. The energy of so spread a hole depends on the cell. At its one k-point, the perfect crystal's highest filled level lies 0.10 eV below the valence-band top, and the hole gains up to 0.10 eV by exchange with itself.", "The remaining notes are on the crystal's structure and ground state.", "Without spin–orbit coupling, a narrow gap in r²SCAN of a compound of Sb, Te, Hg or Tl can be too wide as well as too narrow."], "on_the_method": {"known_error": "Only two deep acceptors' levels were checked, which were 0.06 and 0.13 eV deeper than measured."}}, "run_times": {"this_property": ["Our DFT code, r²SCAN single point (12 atoms, 48 k-points): 12 s on 4 vCPUs (AMD EPYC).", "Our DFT code, HSE06 single point with band energies (12 atoms, 72 k-points, bands at 8 k-points): 3.5 min on 16 vCPUs (AMD EPYC).", "Our DFT code, r²SCAN single point with band energies (12 atoms, 96 k-points, bands at 4 k-points): 10 s on 4 vCPUs (AMD EPYC).", "Our DFT code, r²SCAN DFPT Γ-point phonons, permittivity and Born charges with their ground state (12 atoms, 180 k-points, 900-point k-mesh for the density and further k-points of its own for the field's response): 3.4 min on 16 vCPUs (AMD EPYC).", "pydefect, finite-size charge corrections, 8 runs: 2 to 3 s each on 4 vCPUs (AMD EPYC), summing to 17 s.", "Its runs, timed or not, include those on the perfect crystal, and the semilocal search for the defect's structures."]}}